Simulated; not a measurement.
{"formula": "AgSbO3", "space_group": "C2/m", "property": "band gap", "method": {"name": "HSE06, without phonons or spin–orbit coupling, but for the values that name the coupling", "program": "dft", "known_error": "In our tests on 80 compounds of Cu or Ag, HSE06 missed the measured gap by 0.35 eV on average, and was usually too narrow."}, "notes": ["The change that spin–orbit coupling makes to the gap is from HSE06 made self-consistent with it.", "Coordinates of k are in the reciprocal axes of the conventional cell."], "values": {"band_gap_eV": 1.74, "gap_type": "direct", "valence_top_at": "Γ", "conduction_bottom_at": "Γ", "least_direct_gap_eV": 1.74, "band_gap_with_spin_orbit_eV": 1.71, "least_direct_gap_with_spin_orbit_eV": 1.71}, "measured": ["Measured on AgSbO3 (phase not stated): band gap 2.3 eV.", "Measured on AgSbO3 (Fd-3m): band gap 2.3 eV (powder, spectroscopic ellipsometry).", "Measured on AgSbO3 (phase not stated): band gap 2.58 eV."], "structure": {"cell": {"a": 5.392, "b": 9.199, "c": 6.249, "beta": 114.16}, "sites": [["Ag", "4i", 0.2124, 0, 0.4089], ["Sb", "4g", 0, 0.3303, 0], ["O", "4i", 0.2931, 0, 0.8045], ["O", "8j", 0.2157, 0.3104, 0.8068]], "relaxed_in": "r²SCAN", "starting_structure": "a calculated one from the Open Quantum Materials Database"}, "ground_state": {"method": "r²SCAN", "program": "dft", "energy_above_hull_meV_per_atom": 10, "band_gap_eV": 0.66, "band_gap_with_spin_orbit_eV": 0.63, "magnetic_order": "none"}, "notes_on_the_results": {"notes": ["The valence bands are as high at a point near k = (0, 0.4, 0), to within 0.01 eV.", "The remaining notes are on the crystal's structure and ground state.", "The crystal lies 10 meV per atom above another structure of this formula, a measured one (COD 4336321) in space group Fd-3m."]}, "run_times": {"this_property": ["HSE06 single point with band energies, 2 runs (10 atoms): 10 s (36 k-points, bands at 1 k-point) and 26 s (5×5×5 k-mesh, bands at 5 k-points) on 16 vCPUs (AMD EPYC).", "HSE06+SOC single point with band energies (10 atoms, 36 k-points, bands at 1 k-point): 52 s on 16 vCPUs (AMD EPYC).", "Together these used 23 vCPU-minutes."]}}